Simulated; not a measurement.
{"film": "amorphous Ga–Zn oxide (Ga:Zn = 5:1)", "defect": "one added Cl", "series": "Added Cl atoms in amorphous Ga–Zn oxide (Ga:Zn = 5:1), from site to site", "method": "Plane-wave PAW DFT in our DFT code, at the one k-point (¼, ¼, ¼) and at the film's own fixed lattice. r²SCAN found the structures, with the middle of a smooth cutoff at 330 eV in the searches and then at 540 eV. HSE06, DD-PBE0 and HISS are single points at those structures, at 510 eV. DD-PBE0 has 1/ε∞ = 0.309 of exact exchange, by the film's calculated ε∞, and HISS is a double range-separated hybrid. An even number of electrons was relaxed without spin, and then tested for a lower magnetic state in r²SCAN, but not in the hybrids. \"HSE06, relaxed\" is no single point, but has each structure converged again in HSE06. At each charge DFT relaxed starting structures about the site. Where a first round of those gave a form of the wanted sort, with an even number of electrons, a learned potential proposed more. The lowest form of that sort was taken, which needn't be the lowest in the cell. Where hops were searched, it then settled, step by step, into any lower minimum that it reaches with its charge kept, either over less than 0.2 eV or, if that minimum is no hop away, by a way no higher than its lowest hop. The film wasn't annealed about it. Only the ion Cl⁻ was searched, between the film's atoms or in the place of an O that it pushes out. The first starts lay within about 3.5 Å of the chosen O, and were followed wherever they relaxed to. A formation energy has the Fermi level at the same method's conduction edge, counts Cl from ½Cl₂ at rest, and has Kumagai and Oba's correction for a charge's images. The edges are from a 2×2×2 mesh through Γ. Electrons that spread over more than a quarter of the atoms are the band's, and give no value. Atoms' charges and spins, lengths and harmonic wavenumbers are r²SCAN's, the last with all but the defect's own atoms held. A free energy adds the ideal gases, those atoms' modes and an O₂'s spin states, less the chosen O's three modes for each O of the film that those atoms include or replace, and no other change in the film's vibrations or edges. To see whether the glass itself had relaxed, each of r²SCAN's forms was undone and relaxed, which can miss a gain. A form one hop away wasn't, and may include one. It's the end of a hop that was recorded, and others may end lower. In, Ga and Zn count as bonded to O, F or N within 2.65, 2.35 and 2.5 Å, and to Cl within 0.35 more. Two anions are bonded within 2.1 Å, or 2.3 with Cl. A metal's count of O leaves out an added O₂. Its bond to O is broken or made if it passes that length by 0.15 Å on both sides. Coordinates are in Å from the middle of the defect's anions, or from the O that has most of a lone hole, as are a form's distances to the chosen site and to other forms. The film's change leaves out any atom that is added or taken out, with its bonds.", "film's_making": "The film is modelled by 8 cubic, periodic and stoichiometric cells of 174 atoms, with no surface and no hydrogen of their own. A learned potential cooled each from a melt, at 10 K/ps from 1,900 to 700 K, at no pressure. r²SCAN relaxed the cells to zero pressure, though a cube keeps a shear stress of about 1 GPa, and aged them: it put a vacancy (neutral, and +2) or a proton at each O, or a hydride beside each metal atom, relaxed, undid that and relaxed again, and kept any form that was over 0.04 eV lower with no O–O or metal–metal bond. A wider search can still find lower ones. A sputtered or ALD film isn't made so, and its structure may differ.", "known_errors": "At 30 sites of ten such defects in three compositions, r²SCAN's search was repeated with up to twice the starts and other random shakes. Of their 55 forms, 51 kept their energy within 0.05 eV. The other four differed by 0.3 to 0.5 eV (20 to 35% of r²SCAN's mean gap), two each way, so a search can miss a lower form. In cells four times as large, relaxed again in r²SCAN at the lower cutoff and with no new search, 55 formation energies moved by 0.13 eV, and 39 levels by 0.12 (root mean squares; both about 9% of that gap). Those of charged added O, of two holes and of two trapped electrons moved by up to 0.5. At the same structures, 16 r²SCAN levels differed in VASP by 0.04 eV, and 47 formation energies by 0.08 (root mean squares; 3 and 6% of that gap).", "lab_check": "No energy or level of this defect in an amorphous film was compared with a measurement, so those and their trends with composition are unchecked. In crystals, the enthalpies of making ZnCl₂, GaCl₃ and InCl₃ from their metals' oxides and Cl₂, with O₂ given off, were compared with measured ones, at 298 K and with r²SCAN's harmonic modes. HSE06's were 0.06 eV off for each Cl (a root mean square; 25% of these small enthalpies), within our bar of 0.2 eV, r²SCAN's 28%, DD-PBE0's 24% and HISS's 9%. HSE06's changes between metals were off by 12% of the measured changes, within our bar of 50%. None has dispersion, which would lower these open crystals, so errors may cancel there. HSE06's gap of amorphous InGaZnO₄ is 21% under measured ones, and DD-PBE0's and HISS's are 8 to 9% over.", "cell": {"atoms": "Ga60 Zn12 O102", "side_Å": 12.83, "film's_density_g/cm³": 5.2}, "site": "cell 5, site 133, an O that was chosen at random, apart from its cell's others", "cell's_gap_eV": {"r²SCAN": 2.24, "HSE06": 3.39, "DD-PBE0": 4.71, "HISS": 4.43, "HSE06, relaxed": 3.41}, "calculated_static_permittivity_in_the_correction": 11.0, "charges": [{"charge": "−1", "starting_structures": "45", "it_is": "a chloride ion", "its_anions": [{"atom": "Cl", "its_metals_(and_how_many_O_each_has)": "Zn at 2.35 Å (3 O), Ga at 2.52 Å (4 O)", "Bader_charge_e": -0.68}], "from_the_chosen_site_Å": 3.28, "film's_change": {"furthest_move": "O by 1.71 Å", "move_over_0.5_Å": "4 O", "bonds_broken": "4 Zn–O", "bonds_made": "3 Ga–O and 1 Zn–O"}, "atoms_within_3.5_Å_xyz": "Cl 0.00 0.00 0.00; Zn 1.40 -0.38 -1.85; Ga 0.33 2.48 -0.23; Ga 2.63 0.47 0.96; O -1.19 2.22 -1.45; O 2.14 1.98 -0.13; O -2.97 0.07 0.63; O -0.86 -0.97 2.76; O 1.57 1.16 2.34; O -1.49 -2.70 0.37; O 2.98 -0.70 -0.70; Ga -2.11 0.81 -2.30; O 0.65 -2.07 -2.39; Zn -0.10 -3.11 -0.92; Ga -2.31 0.05 2.31; Zn 1.03 -0.55 3.08; O 0.96 1.04 -3.06; O -2.01 -0.96 -2.57; O 2.56 -1.24 1.93", "its_own_atoms'_wavenumbers_cm⁻¹": [257, 198, 169], "formation_energy_eV": {"r²SCAN": -1.03, "HSE06": -0.94, "DD-PBE0": -1.58, "HISS": -1.49, "HSE06, relaxed": -0.97}, "of_which_the_images'_correction_in_r²SCAN_eV": 0.12, "to_add_for_a_free_energy_eV": {"against": "1 bar of Cl₂", "100 °C": 0.35}}], "notes": ["At charge −1, the film doesn't go back once the defect is undone, but in r²SCAN stays 0.11 eV over where it began."], "note_on_the_runs": "A run of rough relaxations has up to four, with the time of all and the steps of the longest.", "run_times": ["rough r²SCAN relaxations of a search, in our DFT code, 15 runs (174 to 175 atoms): 95 to 1,561 s each on 4 vCPUs (AMD EPYC, Intel Xeon).", "relaxations with a learned potential, and not DFT (175 atoms): 8 s on one shared H100.", "r²SCAN relaxation and single point, in our DFT code, 3 runs (174 to 175 atoms): 148 to 198 s each on 8 vCPUs (AMD EPYC).", "single points in HSE06, DD-PBE0, HISS, with the search for lower states, in our DFT code, 2 runs (174 to 175 atoms): 39 to 49 s each on one H100.", "HSE06 relaxation and single point, in our DFT code, 2 runs (174 to 175 atoms): 23 to 24 s each on one H100.", "r²SCAN force constants by finite differences, in our DFT code, 2 runs (174 to 175 atoms): 352 to 463 s each on 8 vCPUs (AMD EPYC 9755, Intel Xeon).", "the molecule Cl₂ in each method, with its modes, in our DFT code (2 atoms): 144 s on 8 vCPUs (AMD EPYC).", "single points in r²SCAN, HSE06, DD-PBE0, HISS, with the search for lower states, in our DFT code (174 atoms): 126 s on one H100.", "single points in HSE06, with the search for lower states, in our DFT code (174 atoms): 47 s on one H100."]}